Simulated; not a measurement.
{"formula": "C11H16Cl2HgN4", "space_group": "P-1", "property": "relaxed structure and formation energy", "method": {"name": "r²SCAN+rVV10", "program": "dft", "known_error": "On molecular and organic crystals with hydrogen in our tests, none with a Hubbard U, it put 14 formation energies 0.1 eV per atom below their measured enthalpies, and made volumes 5% too small, on average. Its competing phases and elements may have used any of our builds. Put on one zero, their energies agreed within 0.13 meV per atom in nine of ten, but about one magnetic run in fifty ended in another state."}, "notes": ["The values with spin–orbit coupling rest on a further run, with no atom moved. All the others leave it out.", "The hull is built from a list of measured and predicted phases of these elements, in the same method. Most of those were relaxed by a learned potential and then loosely by DFT, which in a few left the potential's cell as it was.", "The formation energy leaves out zero-point energy, which matters with so much hydrogen.", "The cohesive energy is relative to free atoms, and not to free molecules.", "An organic compound can lie far above the hull and still keep, since its bonds change only over high barriers.", "The groups are judged by their atoms' distances, and leave out bonds to metals.", "A label such as N1 counts that element's sites, in the structure's order.", "Our list of phases has no other structure of this formula, so none was compared.", "In a crystal of molecules, the gap in r²SCAN+rVV10 was typically 35 to 45% narrower than by G₀W₀ in our tests."], "structure": {"cell": {"a": 7.539, "b": 9.053, "c": 11.458, "alpha": 67.98, "beta": 71.86, "gamma": 81.11}, "sites": [["N", "2i", 0.0762, 0.4556, 0.2281], ["N", "2i", 0.0817, 0.5975, 0.1279], ["N", "2i", 0.2433, 0.5499, 0.6424], ["N", "2i", 0.3143, 0.4086, 0.7115], ["H", "2i", 0.0187, 0.6729, 0.5737], ["H", "2i", 0.027, 0.4615, 0.617], ["H", "2i", 0.0787, 0.1148, 0.3191], ["H", "2i", 0.1115, 0.7733, 0.8733], ["H", "2i", 0.265, 0.1727, 0.3536], ["H", "2i", 0.3087, 0.6581, 0.8144], ["H", "2i", 0.2399, 0.8396, 0.4425], ["H", "2i", 0.3068, 0.1088, 0.2182], ["H", "2i", 0.2804, 0.9016, 0.5605], ["H", "2i", 0.2487, 0.7075, 0.3068], ["H", "2i", 0.3618, 0.3591, -0.0114], ["H", "2i", 0.331, 0.7897, 0.89], ["H", "2i", 0.3679, 0.6806, 0.1581], ["H", "2i", 0.3281, 0.3594, 0.4307], ["H", "2i", 0.4694, 0.8791, 0.4298], ["H", "2i", 0.4513, 0.8147, 0.2047], ["Hg", "2i", 0.1047, 0.1821, 0.8394], ["C", "2i", 0.0495, 0.5593, 0.6442], ["C", "2i", 0.1875, 0.3418, 0.1862], ["C", "2i", 0.2103, 0.1761, 0.2747], ["C", "2i", 0.1973, 0.5741, 0.021], ["C", "2i", 0.2391, 0.7057, 0.8922], ["C", "2i", 0.2671, 0.4151, 0.0536], ["C", "2i", 0.338, 0.8289, 0.4983], ["C", "2i", 0.3754, 0.6614, 0.5776], ["C", "2i", 0.3878, 0.6998, 0.2417], ["C", "2i", 0.462, 0.413, 0.3922], ["C", "2i", 0.4932, 0.4304, 0.692], ["Cl", "2i", 0.1022, 0.1469, 0.6358], ["Cl", "2i", 0.2305, 0.0186, 0.02]], "relaxed_in": "r²SCAN+rVV10", "before_relaxation": {"source": "a measured one from the Crystallography Open Database", "space_group": "P-1", "cell": {"a": 7.865, "b": 9.282, "c": 11.6, "alpha": 67.21, "beta": 70.85, "gamma": 79.36}, "sites": [["N", "2i", 0.058, 0.4525, 0.2391], ["N", "2i", 0.069, 0.5965, 0.1385], ["N", "2i", 0.2555, 0.5465, 0.643], ["N", "2i", 0.323, 0.4055, 0.71], ["H", "2i", 0.0524, 0.6609, 0.5715], ["H", "2i", 0.0583, 0.4792, 0.6077], ["H", "2i", 0.0818, 0.1225, 0.3057], ["H", "2i", 0.1782, 0.7829, 0.909], ["H", "2i", 0.2004, 0.1681, 0.3587], ["H", "2i", 0.2105, 0.6895, 0.8447], ["H", "2i", 0.2734, 0.8302, 0.4558], ["H", "2i", 0.2775, 0.1274, 0.2406], ["H", "2i", 0.2796, 0.8728, 0.569], ["H", "2i", 0.2965, 0.7302, 0.2897], ["H", "2i", 0.3302, 0.3687, 0.0112], ["H", "2i", 0.3371, 0.7164, 0.8804], ["H", "2i", 0.3571, 0.6724, 0.1772], ["H", "2i", 0.3586, 0.3774, 0.4041], ["H", "2i", 0.4517, 0.8703, 0.4568], ["H", "2i", 0.4644, 0.7877, 0.1812], ["Hg", "2i", 0.1211, 0.1871, 0.8312], ["C", "2i", 0.0735, 0.56, 0.636], ["C", "2i", 0.1625, 0.341, 0.197], ["C", "2i", 0.1825, 0.175, 0.2835], ["C", "2i", 0.187, 0.5715, 0.034], ["C", "2i", 0.232, 0.702, 0.9055], ["C", "2i", 0.2475, 0.4155, 0.067], ["C", "2i", 0.343, 0.8225, 0.51], ["C", "2i", 0.3825, 0.656, 0.5876], ["C", "2i", 0.397, 0.702, 0.231], ["C", "2i", 0.4685, 0.419, 0.379], ["C", "2i", 0.492, 0.427, 0.7002], ["Cl", "2i", 0.1025, 0.1585, 0.6371], ["Cl", "2i", 0.2201, 0.0316, 0.0146]]}}, "values": {"formation_energy_eV_per_atom": -0.137, "energy_above_hull_meV_per_atom": 217, "cohesive_energy_eV_per_atom": 4.39, "band_gap_eV": 3.81, "gap_is_direct": false, "least_direct_gap_eV": 3.84, "density_g_per_cm3": 2.3, "volume_Å3_per_atom": 10.12, "magnetic_order": "none", "formation_energy_with_spin_orbit_eV_per_atom": -0.137, "band_gap_with_spin_orbit_eV": 3.81, "least_direct_gap_with_spin_orbit_eV": 3.84, "covalent_groups_of_non_metals_per_formula_unit": {"C11H16N4": 1}, "dimensions_of_bonding": 0, "is_polar": false, "nearest_neighbours_Å": {"H–C": 1.08, "N–C": 1.33, "N–Hg": 2.34, "Hg–Cl": 2.42}, "neighbours": {"N1 and N3": "2 C at 1.36 to 1.44 Å and 1 N at 1.36 Å", "N2 and N4": "1 C at 1.33 Å, 1 N at 1.36 Å (C–N–N 106 to 107°) and 1 Hg at 2.34 to 2.48 Å", "H1, H2, H3, H4, H5, H6, H7, H8, H9, H10, H11, H12, H13, H14, H15 and H16": "1 C at 1.08 to 1.10 Å", "Hg": "2 N at 2.34 and 2.48 Å and 3 Cl (1 at 2.42, 1 at 2.48 and 1 at 3.00 Å) [distorted HgN₂Cl₃ trigonal bipyramid]", "C1": "2 H at 1.09 Å (110° apart) and 2 N at 1.44 Å (N–C–N 112°)", "C2, C4, C8 and C11": "1 N at 1.33 to 1.36 Å and 2 C at 1.38 to 1.48 Å", "C3, C5, C7 and C9": "3 H at 1.09 to 1.10 Å and 1 C at 1.48 Å", "C6 and C10": "1 H at 1.08 Å and 2 C at 1.38 to 1.41 Å (C–C–C 106 to 107°)", "Cl1": "1 Hg at 2.48 Å", "Cl2": "2 Hg at 2.42 and 3.00 Å (94° apart)"}, "shortest_distances_of_other_pairs_Å": {"Hg–C": 3.35, "Hg–Hg": 3.98}, "lowest_mixture_of_other_formulas": [{"formula": "NH4Cl", "space_group": "P-43m", "share_of_atoms": 0.353, "formation_energy_eV_per_atom": -0.706, "structure_is_from": "the Materials Project"}, {"formula": "C", "share_of_atoms": 0.309}, {"formula": "NH3", "space_group": "P2_13", "share_of_atoms": 0.235, "formation_energy_eV_per_atom": -0.365, "structure_is_from": "the Materials Project"}, {"formula": "CH4", "space_group": "I-43m", "share_of_atoms": 0.073, "formation_energy_eV_per_atom": -0.258, "structure_is_from": "the Materials Project"}, {"formula": "Hg", "share_of_atoms": 0.029}], "energy_above_that_mixture_meV_per_atom": 217}, "measured": ["The calculation began from the structure of COD 2100118 (Acta Crystallographica B, 2005, doi:10.1107/S0108768105009651)."], "notes_on_the_results": {"notes": ["DFT reaches this structure both by itself and after a learned potential has taken the relaxation's first steps. No distortion of lower symmetry was looked for, except any that an order of spins or orbitals brings, so the crystal may be unstable against one.", "Its volume ends 6% smaller than in the measured structure from which it began. The calculation leaves out thermal and zero-point expansion.", "Through its 2 N and 3 Cl, Hg shares an edge with 1 Hg. That count leaves out C.", "The strongest bonds, judged by their lengths, form separate HgC₁₁N₄H₁₆Cl₂ groups, and the shortest contact between those is H–H at 2.27 Å. Between atoms other than H it is Hg–Cl at 3.00 Å.", "The formation energy is relative to N₂ molecules, H₂ molecules, solid Hg, graphite and Cl₂ molecules.", "No moments survive from a start with parallel spins.", "The band gap is indirect, from the zone-boundary point k = (0.5, 0, 0.5) to Γ. The least direct gap lies at Γ. Here k is in the reciprocal axes of the conventional cell."]}, "run_times": {"relaxation_and_ground_state": ["The learned potential PET-MAD, first guess at the structure, which DFT may not use (68 atoms): 28 s on 4 vCPUs (Intel Xeon).", "r²SCAN+rVV10 single point, 3 runs (68 atoms, 12 k-points): from 10 s to 14 s (spin-polarised) on 16 vCPUs, summing to 38 s.", "r²SCAN+rVV10 relaxation, 3 runs (68 atoms): from 14 s (60 k-points, 2 steps) to 66 s (12 k-points, 17 steps) on 16 vCPUs, summing to 2.2 min.", "r²SCAN+rVV10 single point with band energies, 2 runs (68 atoms, 18 k-points): 22 s (bands at 77 k-points) and 62 s (bands at 29 k-points) on 16 vCPUs.", "r²SCAN+rVV10+SOC single point with band energies (68 atoms, 12 k-points, bands at 12 k-points): 28 s on 16 vCPUs (AMD EPYC).", "Together these used 78 vCPU-minutes."]}}